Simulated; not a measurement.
{"formula": "NaBa2Fe2N3", "space_group": "C2/c", "property": "refractive index and optical absorption", "method": {"name": "r²SCAN by independent particles, moved to HSE06's gap, without excitons, local fields, phonons or spin–orbit coupling", "program": "dft", "known_error": "We have no test on magnets, and in our tests on 54 other crystals with direct gaps over 1.2 eV, it missed the refractive index measured below the gap by 3% on average."}, "notes": ["In a magnet one shift for all transitions is crude, and those within an ion's own shell, which colour many such crystals, are missing.", "HSE06 can open a false gap in a magnetic chalcogenide, pnictide or intermetallic compound of V, Cr, Fe, Co or Ni that is really a metal, or make a real gap far too wide: in one of our tests three times the measured one.", "The onsets share the error of HSE06's gap. In our tests on 44 magnetic insulators of 3d metals, HSE06 missed the measured gap, mostly an edge of absorption, by 0.7 eV on average, and was usually too wide.", "Coordinates of k are in the reciprocal axes of the conventional cell.", "The remaining notes are on the crystal's structure and ground state.", "r²SCAN can choose the wrong magnetic order, or give one to a crystal that really has none."], "caution": "The crystal's structure or ground state is in some doubt; see the notes after the results.", "values": {"refractive_index_at_long_wavelengths": 2.86, "electronic_permittivity": 8.16, "refractive_index_at_589_nm": 3.31, "refractive_index_at_589_nm_by_polarisation": {"at 44° from a": 2.86, "along b": 3.01, "at 44° from c": 3.98}, "birefringence_at_long_wavelengths": 0.642, "birefringence_at_589_nm": 1.119, "abbe_number": null, "onset_of_direct_absorption_at_1_per_μm_eV": 1.59, "onset_above_band_gap_eV": 0.06, "onset_of_direct_absorption_at_10_per_μm_eV": 1.77, "direct_absorption_at_589_nm_per_μm": 14, "efficiency_of_an_ideal_solar_cell_0.5_μm_thick_by_direct_absorption_percent": 29.3}, "structure": {"cell": {"a": 6.787, "b": 11.837, "c": 7.22, "beta": 90.25}, "sites": [["Na", "4e", 0, 0.1926, 0.25], ["Ba", "8f", 0.2483, 0.4354, 0.4002], ["Fe", "8f", 0.1292, 0.2922, 0.894], ["N", "4e", 0, 0.6001, 0.25], ["N", "8f", 0.161, 0.1399, 0.9662]], "relaxed_in": "r²SCAN", "starting_structure": "a calculated one from the Open Quantum Materials Database"}, "ground_state": {"method": "r²SCAN", "program": "dft", "energy_above_hull_meV_per_atom": 0, "magnetic_order": "antiferromagnetic"}, "notes_on_the_results": {"notes": ["Every transition is moved up by 0.72 eV, which makes the least direct gap 1.57 eV, as in HSE06. The band gap in HSE06 is 1.53 eV, and without phonons nothing is absorbed between the two.", "The transition across r²SCAN's least direct gap, at a point near k = (0.5, 0, 0.38), is weak: its Kane energy 2|p|²/m is 0.01 eV, as a mean over polarisations. No transition at that point up to 3.0 eV higher has a mean Kane energy of 1 eV.", "Some polarisation reaches 1 per μm at 1.57 eV, and at 1.73 eV all of them do, a spread of 0.16 eV. The first polarisation lies at 41° from c and the last at 38° from c, 80° apart.", "Up to 9 eV, the mean ε₂, smoothed by 0.1 eV, has peaks of 9.5 at 3.8 eV and 5.5 at 5.9 eV.", "Light of 589 nm lies above the direct gap, so the index there is the real part of a complex one, which we haven't tested and which can change fast with the wavelength. The mean index doesn't rise from 656 nm to 486, where it is 3.37 and 3.13, so it has no Abbe number.", "Sunlight (AM1.5G) offers 27.9 mA/cm² above the band gap of 1.53 eV, of which a film 500 nm thick on a mirror, with no reflection at its front, absorbs 25.8. With only the radiative loss of a perfect absorber with that gap, a film's efficiency would be 29.3%.", "The remaining notes are on the crystal's structure and ground state.", "Without a U, the gap in r²SCAN of a compound with moments on an open d shell can be several times too narrow."]}, "run_times": {"this_property": ["HSE06 single point with band energies (16 atoms, 3×3×3 k-mesh, bands at 10 k-points, spin-polarised): 81 s on 16 vCPUs (Intel Xeon).", "r²SCAN single point with independent-particle optics (16 atoms, 144 k-points, 36-point k-mesh for the optics, 174 bands, k·p interpolation between the k-points, spin-polarised): 1.8 min on 16 vCPUs (Intel Xeon).", "r²SCAN single point with independent-particle optics (16 atoms, 144 k-points, 1 k-point for the optics, 63 empty bands, spin-polarised): 90 s on 16 vCPUs (Intel Xeon).", "Together these used 74 vCPU-minutes."]}}